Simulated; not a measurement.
{"formula": "Sr2Pd3InGe4", "space_group": "P-4m2", "property": "electric field gradients and quadrupole couplings", "method": {"name": "r²SCAN", "program": "our DFT code", "known_error": "In our tests on 74 crystals, 83 quadrupole couplings of various elements lay typically 10% from the measured ones, and within 25% four times in five, though small ones can be far off."}, "notes": ["The gradients are for atoms at rest. Vzz is the tensor's principal value of largest size. A coupling is the size of eQVzz/h, for the isotope's tabulated quadrupole moment Q (Stone, IAEA, INDC(NDS)-0833, 2021). A site's number counts its element's sites in the structure's order.", "Spin–orbit coupling is left out, which can move the gradients at and beside In. In our tests it moved some heavy elements' by next to nothing, and Bi's in Bi₂Se₃ by over half."], "caution": "Some of these results are doubtful; see the notes after them.", "values": {"sites": {"Sr": {"Vzz_1e21_V_per_m2": 2.72, "asymmetry": 0.54, "isotope": "87Sr", "quadrupole_coupling_size_MHz": 20.0, "highest_NQR_line_MHz": 3.26}, "Pd1": {"Vzz_1e21_V_per_m2": -1.06, "asymmetry": 0.0, "isotope": "105Pd", "quadrupole_coupling_size_MHz": 16.9, "highest_NQR_line_MHz": 5.06}, "Pd2": {"Vzz_1e21_V_per_m2": -2.24, "asymmetry": 0.33, "isotope": "105Pd", "quadrupole_coupling_size_MHz": 35.7, "highest_NQR_line_MHz": 10.5}, "In": {"Vzz_1e21_V_per_m2": -4.94, "asymmetry": 0.0, "Vzz_axis": "along c", "isotope": "115In", "quadrupole_coupling_size_MHz": 92.3, "highest_NQR_line_MHz": 15.4}, "Ge1": {"Vzz_1e21_V_per_m2": -8.71, "asymmetry": 0.0, "isotope": "73Ge", "quadrupole_coupling_size_MHz": 41.3, "highest_NQR_line_MHz": 6.88}, "Ge2": {"Vzz_1e21_V_per_m2": -7.28, "asymmetry": 0.0, "isotope": "73Ge", "quadrupole_coupling_size_MHz": 34.5, "highest_NQR_line_MHz": 5.75}, "Ge3": {"Vzz_1e21_V_per_m2": -0.42, "asymmetry": 0.29, "isotope": "73Ge", "quadrupole_coupling_size_MHz": 1.99, "highest_NQR_line_MHz": 0.33}}}, "structure": {"cell": {"a": 4.375, "c": 10.807}, "sites": [["Sr", "2g", 0, 0.5, 0.2592], ["Pd", "1a", 0, 0, 0], ["Pd", "2g", 0, 0.5, 0.6199], ["In", "1b", 0.5, 0.5, 0], ["Ge", "1c", 0.5, 0.5, 0.5], ["Ge", "1d", 0, 0, 0.5], ["Ge", "2g", 0, 0.5, 0.8514]], "relaxed_in": "r²SCAN", "starting_structure": "a calculated one from the Alexandria database"}, "ground_state": {"method": "r²SCAN", "program": "our DFT code", "energy_above_hull_meV_per_atom": 34, "magnetic_order": "none"}, "notes_on_the_results": {"notes": ["By Löwdin's projections, In's p orbital along the axis of Vzz holds 0.72 electrons, and the two across it 0.67 each on average. These counts move charge from anions to cations, so they compare only between sites with like neighbours, and to about 0.03 electron. In our tests an imbalance of under 0.2 electron followed the gradient poorly.", "The gradient at Pd1 and Pd2 is what is left of large parts that cancel. In our repeats of gradients over 0.3 × 10²¹ V/m² that passed our other checks, our DFT code's and VASP's sizes differed by over a quarter at 3 of 36 sites of Pd and 12 of 55 of Pt.", "At Sr, Pd1, Pd2, Ge1, Ge2 and Ge3, a coarser mesh of k-points may change the gradient by up to a quarter, or by 0.04 × 10²¹ V/m² where it is small."]}, "run_times": {"this_property": ["Our DFT code, r²SCAN single point with electric field gradients, 2 runs (10 atoms): 14 s (968 k-points) and 27 s (1,960 k-points) on 16 vCPUs (AMD EPYC).", "Our DFT code, r²SCAN single point (10 atoms, 432 k-points): 27 s on 4 vCPUs (AMD EPYC).", "Together these used 13 vCPU-minutes."]}}